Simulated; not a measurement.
{"formula": "SrCu5Ge2", "space_group": "Immm", "property": "Bader charges", "method": {"name": "r²SCAN, with Bader's analysis of the density", "program": "our DFT code", "known_error": "In our tests on over 100 crystals, our DFT code's and VASP's mean charges of an element differed by 0.01 e in the median, and by about 0.3 e at most, in perchlorates, where our DFT code's match a calculation with all the electrons."}, "notes": ["A Bader charge is not an oxidation state: in a salt it's usually smaller, and in an alloy it also counts how the atoms share the space.", "Our own script averages the atoms' charges, and gives any maximum of the density on a bond between two like atoms of a non-metal or metalloid to those atoms.", "Electrons between the atoms, as in an electride, count as an atom's unless the density has a maximum there."], "structure": {"cell": {"a": 4.046, "b": 6.761, "c": 9.437}, "sites": [["Sr", "2a", 0, 0, 0], ["Cu", "2d", 0.5, 0, 0.5], ["Cu", "8l", 0, 0.1769, 0.3592], ["Ge", "4j", 0.5, 0, 0.2518]], "relaxed_in": "r²SCAN", "starting_structure": "a calculated one from the Alexandria database"}, "values": {"mean_charges_e": {"Sr": 1.37, "Cu": -0.11, "Ge": -0.4}, "mean_basin_volumes_Å3": {"Sr": 17.7, "Cu": 14.8, "Ge": 18.8}}, "ground_state": {"method": "r²SCAN", "program": "our DFT code", "energy_above_hull_meV_per_atom": 109, "magnetic_order": "none"}, "run_times": {"this_property": ["Our DFT code, r²SCAN single point with Bader charges (8 atoms, 720 k-points): 46 s on 4 vCPUs (AMD EPYC)."]}}